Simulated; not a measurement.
{"formula": "NaMnFe2(PO4)3", "space_group": "C2/c", "property": "refractive index and optical absorption", "method": {"name": "r²SCAN+U by independent particles, moved to HSE06's gap, without excitons, local fields, phonons or spin–orbit coupling", "program": "dft", "known_error": "We have no test on magnets, and in our tests on 54 other crystals with direct gaps over 1.2 eV, it missed the refractive index measured below the gap by 3% on average."}, "notes": ["In a magnet one shift for all transitions is crude, and those within an ion's own shell, which colour many such crystals, are missing. Its magnetic order, with its orbitals, has less symmetry than the given structure, and so adds to any difference between polarisations. Domains, or warmth, would average that part out.", "The onsets share the error of HSE06's gap. In our tests on 44 magnetic insulators of 3d metals, HSE06 missed the measured gap, mostly an edge of absorption, by 0.7 eV on average, and was usually too wide.", "The remaining notes are on the crystal's structure and ground state.", "In our tests on oxides, the gap in r²SCAN with a U missed measured ones by 0.5 eV on average, and was about as often too wide as too narrow.", "r²SCAN+U can choose the wrong magnetic order, or give one to a crystal that really has none."], "caution": "Some of these results are doubtful; see the notes after them.", "values": {"refractive_index_at_long_wavelengths": 1.8, "electronic_permittivity": 3.23, "refractive_index_at_589_nm": 1.86, "refractive_index_at_589_nm_by_polarisation": {"at 44° from c": 1.8, "at 35° from a": 1.88, "at 29° from b": 1.91}, "birefringence_at_long_wavelengths": 0.072, "birefringence_at_589_nm": 0.113, "abbe_number": null, "onset_of_direct_absorption_at_1_per_μm_eV": 2.76, "onset_above_band_gap_eV": 0.15, "onset_of_direct_absorption_at_10_per_μm_eV": 2.88, "direct_absorption_at_589_nm_per_μm": 0, "efficiency_of_an_ideal_solar_cell_0.5_μm_thick_by_direct_absorption_percent": 6.5}, "measured": ["Measured: refractive index 1.802 (alluaudite, at 589 nm, middle principal value, natural sample, Fe/Mn = 2.29).", "Measured: refractive index 1.835 (alluaudite, at 589 nm, greatest principal value, natural sample, Fe/Mn = 2.29).", "Measured: refractive index 1.782 (alluaudite, at 589 nm, least principal value, natural sample, Fe/Mn = 2.29)."], "structure": {"cell": {"a": 12.009, "b": 12.541, "c": 6.404, "beta": 114.04}, "sites": [["Na", "4a", 0, 0, 0], ["Mn", "4e", 0, 0.2402, 0.25], ["Fe", "8f", 0.2186, 0.3484, 0.1262], ["P", "4e", 0, 0.7848, 0.25], ["P", "8f", 0.2442, 0.391, 0.6305], ["O", "8f", 0.0469, 0.2852, 0.9674], ["O", "8f", 0.1004, 0.1403, 0.7442], ["O", "8f", 0.1203, 0.1035, 0.3151], ["O", "8f", 0.1732, 0.3356, 0.3965], ["O", "8f", 0.1913, 0.4977, 0.1247], ["O", "8f", 0.2255, 0.322, 0.8168]], "relaxed_in": "r²SCAN+U (U = 1.7 eV on Mn and 2.5 eV on Fe)", "starting_structure": "a calculated one from the Open Quantum Materials Database"}, "ground_state": {"method": "r²SCAN+U", "program": "dft", "energy_above_hull_meV_per_atom": 0, "magnetic_order": "antiferromagnetic"}, "notes_on_the_results": {"notes": ["Every transition is moved up by 0.97 eV, which makes the least direct gap 2.61 eV, as in HSE06. That is also its band gap.", "The transition across r²SCAN+U's least direct gap is forbidden or nearly so: its Kane energy 2|p|²/m is under 0.01 eV. No transition at that point up to 3.0 eV higher has a mean Kane energy of 1 eV.", "Some polarisation reaches 1 per μm at 2.62 eV, but from 3.15 to 3.51 eV none does, and only at 3.68 eV do they all. The first polarisation lies at 30° from a and the last at 39° from a, 69° apart. In between, the strongest absorption falls back to 0.00 per μm, at 3.35 eV.", "Up to 10 eV, the mean ε₂, smoothed, has peaks of 0.80 at 2.9 eV, 1.5 at 4.1 eV, 1.6 at 4.8 eV and 1.5 at 5.8 eV.", "The mean index rises by 0.0902 from 656 to 486 nm, for an Abbe number of 9.6, which doesn't count, since the crystal absorbs at or near those wavelengths.", "Sunlight (AM1.5G) offers 4.9 mA/cm² above the band gap of 2.61 eV, of which a film 500 nm thick on a mirror, with no reflection at its front, absorbs 3.1. With only the radiative loss of a perfect absorber with that gap, a film's efficiency would be 6.5%.", "A weaker band lies below the main absorption, and the onset at 1 per μm may be either's."]}, "run_times": {"this_property": ["HSE06 single point with band energies (76 atoms, 6 k-points, bands at 8 k-points, spin-polarised): 2.6 min on 32 vCPUs (AMD EPYC).", "r²SCAN+U single point with independent-particle optics (76 atoms, 48 k-points, 260 empty bands, spin-polarised): 2.2 h on 32 vCPUs (AMD EPYC).", "r²SCAN+U single point with independent-particle optics (76 atoms, 48 k-points, 1 k-point for the optics, 162 empty bands, spin-polarised): 6.7 min on 16 vCPUs (AMD EPYC).", "Together these used 72 vCPU-hours."]}}